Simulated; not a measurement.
{"formula": "HgIn2Te4", "space_group": "I-42m", "property": "the volume at which its energy is least, and the bulk modulus", "method": {"name": "AFQMC on the volume, starting from the crystal as relaxed in r²SCAN+rVV10", "program": "Our DFT code; VASP 6.6.1", "by_quantity": ["bulk modulus: AFQMC, under hydrostatic pressure; in a supercell of 7 atoms, carried to the infinite crystal by the RPA", "volume: AFQMC; in a supercell of 7 atoms, carried to the infinite crystal by the RPA"], "in_general": "Auxiliary-field quantum Monte Carlo (AFQMC), without a constraint, in a supercell of up to 168 electrons, carried to the infinite crystal by Hartree–Fock and the random-phase approximation (RPA). It takes three volumes, without vibrations. For twelve simple crystals its volumes lay 0.9% above the measurements in Goldzak et al. (2022) on average, and r²SCAN's 1.2%. Its bulk moduli missed by 2% (at most 8%), and r²SCAN's by 3%. Our DFT code does the random walk, with harder atomic datasets than a ground state's, at their own cutoff. VASP gives Hartree–Fock and the RPA. Our own scripts choose the supercells, extrapolate in the basis and the k-mesh, and add the parts.", "caveats": ["Our DFT code calculated the energy by auxiliary-field quantum Monte Carlo (AFQMC) at 31.63, 34.96 and 38.63 Å³ per atom, in a supercell of 7 atoms at one k-point, with a basis made from PBEsol's orbitals. VASP carried it to the infinite crystal by the random-phase approximation (RPA) on Hartree–Fock orbitals. The cell's shape changes as it does under a slight pressure in r²SCAN+rVV10. At each volume, r²SCAN+rVV10 relaxed the atoms.", "The errors are judged from the walk's noise, and from our tests on other crystals against measurements and in larger supercells.", "Two orderings of Hg and In have been reported. This is the one in I-42m, and the one in I-4 is calculated apart."]}, "notes": ["Our DFT code calculated the energy by auxiliary-field quantum Monte Carlo (AFQMC) at 31.63, 34.96 and 38.63 Å³ per atom, in a supercell of 7 atoms at one k-point, with a basis made from PBEsol's orbitals. VASP carried it to the infinite crystal by the random-phase approximation (RPA) on Hartree–Fock orbitals. The cell's shape changes as it does under a slight pressure in r²SCAN+rVV10. At each volume, r²SCAN+rVV10 relaxed the atoms.", "The errors are judged from the walk's noise, and from our tests on other crystals against measurements and in larger supercells. The curve's shape is r²SCAN+rVV10's: the volume takes only its slope from AFQMC, and the bulk modulus its curvature too."], "values": {"volume_by_AFQMC_in_Å³_per_atom": 34.66, "correction_by_AFQMC_to_the_volume_in_%": -0.9, "bulk_modulus_by_AFQMC_in_GPa": 32}, "structure": {"cell": {"a": 6.217, "c": 12.663}, "sites": [["Hg", "2a", 0, 0, 0], ["In", "4d", 0, 0.5, 0.25], ["Te", "8i", 0.2794, 0.2794, 0.1131]], "relaxed_in": "r²SCAN+rVV10", "starting_structure": "a guess, made by ordering Hg and In as in a defect stannite, in the cell of an entry of the Crystallography Open Database"}, "notes_on_the_results": {"notes": ["Volume by AFQMC: 34.66 ± 0.41 Å³ per atom, with the atoms at rest, which is 0.9% smaller than r²SCAN+rVV10's 34.96. The difference is no more than the error, so it doesn't settle which volume is the larger.", "Bulk modulus by AFQMC: 32 ± 3 GPa, at that volume. On the same path r²SCAN+rVV10 gives 30 GPa, at its own volume.", "From the smallest volume to the largest, AFQMC's energy changes by 4 meV per atom, and r²SCAN+rVV10's by −8. Of AFQMC's, Hartree–Fock gives −207, the RPA's correlation 203 and the walk 7.", "Found in the same way, and set against r²SCAN+rVV10's, the volume with Hartree–Fock alone is far over 5% larger, and with the RPA on Hartree–Fock orbitals it is about the same."], "on_the_method": {"uncertainty_of_the_calculation": {"bulk modulus": "3.0 GPa", "volume": "0.41 Å³ per atom"}}}, "run_times": {"this_calculation": ["Our DFT code, PBEsol ground state (7 atoms, 18 k-points): 12 s on 4 vCPUs (Intel Xeon).", "Our DFT code, r²SCAN+rVV10 relaxation in a fixed cell, 4 runs (7 atoms, 147 k-points): from 11 s (1 step) to 36 s (3 steps) on 16 vCPUs, summing to 99 s.", "Our DFT code, r²SCAN+rVV10 relaxation in a fixed cell (7 atoms, 147 k-points, 3 steps): 96 s on 4 vCPUs (Intel Xeon).", "Our DFT code, free-projection AFQMC energy with its PBEsol orbitals, 3 runs (7 atoms, 1 k-point, 62 correlated electrons, 202 orbitals): from 10 min (statistical error of 1.5 meV per atom) to 14 min (statistical error of 0.9 meV per atom) on 32 vCPUs (Intel Xeon), summing to 36 min."]}}